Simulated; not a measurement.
{"formula": "Y4Se7S", "space_group": "P1", "property": "electronic permittivity and Born charges", "method": {"name": "HSE06 perturbation theory, with the ions held, on the structure from r²SCAN", "program": "dft", "known_error": "In our tests of HSE06 on 19 crystals without moments, the electronic permittivity was typically 2% from the measured one, and at worst 35% too low."}, "notes": ["The indices and the reflectance, at normal incidence, hold well below the gap and above the vibrations, and the polarisability is by Clausius and Mossotti's relation. A single permittivity is a mean over directions, and the single index and the reflectance follow from the mean electronic permittivity. The principal indices are listed lowest first, and the birefringence is their spread.", "Tensors have x along a and y in the plane of a and b, and a Born tensor is that of the atom at its site's listed position, with a row for each direction of the field. An element's sites are numbered in the structure's order.", "The structure's stability wasn't tested in HSE06."], "caution": "Some of these results are doubtful; see the notes after them.", "values": {"electronic_permittivity": 12.4, "refractive_index": 3.52, "principal_refractive_indices": [2.822, 3.55, 4.064], "birefringence": 1.242, "reflectance_below_the_gap": 0.31, "electronic_polarisability_Å3_per_formula_unit": 51.8, "electronic_permittivity_tensor": [[12.6, -0.1, 0.01], [-0.1, 16.5, 0.02], [0.01, 0.02, 7.96]], "born_charges_e": [{"site": "Y1", "mean": 4.08, "tensor": [[4.03, 0.47, -0.18], [-0.06, 4.07, 0.01], [0.19, 0.05, 4.14]]}, {"site": "Y2", "mean": 3.99, "tensor": [[3.82, -0.49, 0.22], [0.06, 3.96, 0.09], [-0.2, 0.05, 4.18]]}, {"site": "Y3", "mean": 4.03, "tensor": [[3.85, -0.38, 0.26], [0.06, 3.94, -0.01], [-0.23, 0, 4.31]]}, {"site": "Y4", "mean": 4.05, "tensor": [[3.83, 0.37, -0.24], [-0.07, 4.02, 0.13], [0.24, 0.09, 4.29]]}, {"site": "Se1", "mean": -2.57, "tensor": [[-2.64, 0.03, 0.08], [-0.19, -2.85, -0.02], [-0.04, -0.02, -2.21]]}, {"site": "Se2", "mean": -1.68, "tensor": [[-1.37, -2.05, -0.06], [-3.08, -1.67, -0.04], [-0.2, -0.02, -1.99]]}, {"site": "Se3", "mean": -1.14, "tensor": [[-0.92, -2.77, -0.12], [-4.16, -0.46, -0.05], [-0.2, -0.02, -2.03]]}, {"site": "Se4", "mean": -2.55, "tensor": [[-2.69, 0.04, 0.09], [-0.12, -2.81, 0], [-0.05, 0.03, -2.14]]}, {"site": "Se5", "mean": -2.56, "tensor": [[-2.7, -0.04, -0.09], [0.14, -2.84, -0.02], [0.05, -0.01, -2.13]]}, {"site": "Se6", "mean": -1.36, "tensor": [[-1.21, 2.52, 0.05], [3.76, -0.87, -0.06], [0.2, -0.06, -1.98]]}, {"site": "Se7", "mean": -1.53, "tensor": [[-1.13, 2.3, 0.1], [3.46, -1.48, -0.02], [0.22, -0.09, -1.98]]}, {"site": "S", "mean": -2.77, "tensor": [[-2.86, 0, -0.12], [0.2, -3.0, -0.03], [0.02, 0, -2.46]]}]}, "structure": {"cell": {"a": 4.058, "b": 8.234, "c": 8.212, "alpha": 90.2, "beta": 90.03, "gamma": 89.95}, "sites": [["Y", "1a", 0, 0, 0], ["Y", "1a", 0.048, 0.4998, 0.0102], ["Y", "1a", 0.4837, 0.7602, 0.56], ["Y", "1a", 0.5585, 0.2475, 0.5589], ["Se", "1a", 0.0297, 0.5008, 0.6534], ["Se", "1a", 0.0865, 0.2452, 0.2865], ["Se", "1a", 0.4632, 0.0058, 0.2798], ["Se", "1a", 0.5132, 0.753, 0.9127], ["Se", "1a", 0.5291, 0.2503, 0.9126], ["Se", "1a", 0.578, 0.5081, 0.282], ["Se", "1a", 0.9532, 0.7476, 0.2858], ["S", "1a", 0.0103, 0.0001, 0.6514]], "relaxed_in": "r²SCAN", "starting_structure": "a guess, made by putting other elements into another crystal's structure, and relaxing or resizing it with learned potentials"}, "ground_state": {"method": "r²SCAN", "program": "dft", "energy_above_hull_meV_per_atom": 34, "magnetic_order": "none"}, "notes_on_the_results": {"notes": ["Those differ slightly, which adds to the error of any difference between the runs, and can by itself fail a check.", "The field's first k-mesh was too coarse, so HSE06's response is from a finer one.", "Where the gap without exact exchange is narrow or closed, as it is here, HSE06's electronic permittivity can be far off.", "The remaining notes are on the crystal's structure and ground state.", "In r²SCAN, a gap as narrow as this crystal's is often half the real one, or less."]}, "run_times": {"this_property": ["HSE06 single point (12 atoms, 32 k-points): 63 s on 16 vCPUs (Intel Xeon).", "HSE06 DFPT permittivity and Born charges with their ground state (12 atoms, 32 k-points): 11 min on 32 vCPUs (Intel Xeon).", "r²SCAN DFPT permittivity and Born charges with their ground state (12 atoms, 32 k-points): 2.5 min on 16 vCPUs (Intel Xeon).", "r²SCAN DFPT permittivity and Born charges with their ground state (12 atoms, 80 k-points, 336-point k-mesh for the density and further k-points of its own for the field's response): 15 min on 16 vCPUs (Intel Xeon).", "HSE06 DFPT permittivity and Born charges with their ground state (12 atoms, 108 k-points, further k-points of its own for the field's response): 32 min on 32 vCPUs (Intel Xeon).", "Together these used 28 vCPU-hours."]}}